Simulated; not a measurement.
{"formula": "Na4ThSe4", "space_group": "C2/m", "property": "band gap", "method": {"name": "HSE06, without phonons or spin–orbit coupling, but for the values that name the coupling", "program": "dft", "known_error": "In our tests on 150 semiconductors to which it gave 1 to 4 eV, HSE06 missed the measured gap by 0.3 eV on average, and was up to about 1 eV too narrow in ionic ones."}, "notes": ["The change that spin–orbit coupling makes to the gap is from HSE06 made self-consistent with it.", "Coordinates of k are in the reciprocal axes of the conventional cell."], "structure": {"cell": {"a": 14.109, "b": 4.314, "c": 10.35, "beta": 122.34}, "sites": [["Na", "4i", 0.2032, 0, 0.8191], ["Na", "4i", 0.3616, 0, 0.6103], ["Th", "2a", 0, 0, 0], ["Se", "4i", 0.2143, 0, 0.2854], ["Se", "4i", 0.4203, 0, 0.1142]], "relaxed_in": "r²SCAN+rVV10", "starting_structure": "a calculated one from the Alexandria database"}, "values": {"band_gap_eV": 2.92, "gap_type": "direct", "valence_top_at": "zone-boundary point k = (1, 0, −0.5)", "conduction_bottom_at": "zone-boundary point k = (1, 0, −0.5)", "least_direct_gap_eV": 2.92, "band_gap_with_spin_orbit_eV": 2.87, "least_direct_gap_with_spin_orbit_eV": 2.87}, "ground_state": {"method": "r²SCAN+rVV10", "program": "dft", "energy_above_hull_meV_per_atom": 54, "band_gap_eV": 2.56, "band_gap_with_spin_orbit_eV": 2.53, "magnetic_order": "none"}, "run_times": {"this_property": ["HSE06 single point with band energies, 2 runs (9 atoms): 21 s (24 k-points, bands at 1 k-point) and 27 s (54 k-points, bands at 4 k-points) on 16 vCPUs (Intel Xeon).", "HSE06+SOC single point with band energies (9 atoms, 24 k-points, bands at 1 k-point): 2.7 min on 16 vCPUs (Intel Xeon).", "Together these used 55 vCPU-minutes."]}}